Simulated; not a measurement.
{"formula": "C9H9F3N2O3S", "space_group": "P2_1", "property": "electric field gradients and quadrupole couplings", "method": {"name": "r²SCAN+rVV10", "program": "dft", "known_error": "In our tests on 74 crystals, 83 quadrupole couplings of various elements lay typically 10% from the measured ones, and within 25% four times in five, though small ones can be far off."}, "notes": ["The gradients are for atoms at rest. Vzz is the tensor's principal value of largest size. A coupling is the size of eQVzz/h, for the isotope's tabulated quadrupole moment Q (Stone, IAEA, INDC(NDS)-0833, 2021). A site's number counts its element's sites in the structure's order.", "Our tests had no ²H, and no ¹⁴N in a molecule. Where water or a CH₃, NH₃ or NH₄ group turns, a measured coupling is an average, and can be far smaller.", "The remaining notes are on the crystal's structure and ground state.", "In a crystal of molecules, the gap in r²SCAN+rVV10 was typically 35 to 45% narrower than by G₀W₀ in our tests."], "caution": "Some of these results are doubtful; see the notes after them.", "values": {"sites": {"C1": {"Vzz_1e21_V_per_m2": 2.98, "asymmetry": 0.46}, "C2": {"Vzz_1e21_V_per_m2": -0.9, "asymmetry": 0.83}, "C3": {"Vzz_1e21_V_per_m2": 3.7, "asymmetry": 0.5}, "C4": {"Vzz_1e21_V_per_m2": 2.88, "asymmetry": 0.97}, "C5": {"Vzz_1e21_V_per_m2": -5.0, "asymmetry": 0.74}, "C6": {"Vzz_1e21_V_per_m2": -2.86, "asymmetry": 0.37}, "C7": {"Vzz_1e21_V_per_m2": 2.95, "asymmetry": 0.7}, "C8": {"Vzz_1e21_V_per_m2": 4.35, "asymmetry": 0.32}, "C9": {"Vzz_1e21_V_per_m2": -1.96, "asymmetry": 0.87}, "H1": {"Vzz_1e21_V_per_m2": 2.83, "asymmetry": 0.02, "isotope": "2H", "quadrupole_coupling_size_MHz": 0.196, "highest_NQR_line_MHz": 0.148}, "H2": {"Vzz_1e21_V_per_m2": 3.37, "asymmetry": 0.17, "isotope": "2H", "quadrupole_coupling_size_MHz": 0.233, "highest_NQR_line_MHz": 0.185}, "H3": {"Vzz_1e21_V_per_m2": 2.74, "asymmetry": 0.03, "isotope": "2H", "quadrupole_coupling_size_MHz": 0.19, "highest_NQR_line_MHz": 0.144}, "H4": {"Vzz_1e21_V_per_m2": 2.68, "asymmetry": 0.07, "isotope": "2H", "quadrupole_coupling_size_MHz": 0.185, "highest_NQR_line_MHz": 0.142}, "H5": {"Vzz_1e21_V_per_m2": 2.77, "asymmetry": 0.09, "isotope": "2H", "quadrupole_coupling_size_MHz": 0.191, "highest_NQR_line_MHz": 0.148}, "H6": {"Vzz_1e21_V_per_m2": 2.37, "asymmetry": 0.22, "isotope": "2H", "quadrupole_coupling_size_MHz": 0.163, "highest_NQR_line_MHz": 0.132}, "H7": {"Vzz_1e21_V_per_m2": 2.6, "asymmetry": 0.01, "isotope": "2H", "quadrupole_coupling_size_MHz": 0.18, "highest_NQR_line_MHz": 0.135}, "H8": {"Vzz_1e21_V_per_m2": 2.64, "asymmetry": 0.07, "isotope": "2H", "quadrupole_coupling_size_MHz": 0.182, "highest_NQR_line_MHz": 0.14}, "H9": {"Vzz_1e21_V_per_m2": 2.67, "asymmetry": 0.07, "isotope": "2H", "quadrupole_coupling_size_MHz": 0.185, "highest_NQR_line_MHz": 0.142}, "O1": {"Vzz_1e21_V_per_m2": -16.2, "asymmetry": 0.95, "isotope": "17O", "quadrupole_coupling_size_MHz": 10.0, "highest_NQR_line_MHz": 2.67}, "O2": {"Vzz_1e21_V_per_m2": -14.6, "asymmetry": 0.45, "isotope": "17O", "quadrupole_coupling_size_MHz": 9.03, "highest_NQR_line_MHz": 2.61}, "O3": {"Vzz_1e21_V_per_m2": -13.4, "asymmetry": 0.47, "isotope": "17O", "quadrupole_coupling_size_MHz": 8.28, "highest_NQR_line_MHz": 2.39}, "N1": {"Vzz_1e21_V_per_m2": -5.4, "asymmetry": 0.72, "Vzz_axis": "at 88° to the line to its nearest atom, an H", "isotope": "14N", "quadrupole_coupling_size_MHz": 2.67, "highest_NQR_line_MHz": 2.48}, "N2": {"Vzz_1e21_V_per_m2": -8.0, "asymmetry": 0.07, "Vzz_axis": "at 89° to its shortest bond (to C)", "isotope": "14N", "quadrupole_coupling_size_MHz": 3.95, "highest_NQR_line_MHz": 3.03}, "S": {"Vzz_1e21_V_per_m2": -26.9, "asymmetry": 0.66, "isotope": "33S", "quadrupole_coupling_size_MHz": 45.1, "highest_NQR_line_MHz": 24.1}, "F1": {"Vzz_1e21_V_per_m2": 27.3, "asymmetry": 0.09}, "F2": {"Vzz_1e21_V_per_m2": 28.8, "asymmetry": 0.07}, "F3": {"Vzz_1e21_V_per_m2": 27.5, "asymmetry": 0.09}}}, "structure": {"cell": {"a": 6.76, "b": 9.688, "c": 8.101, "beta": 99.53}, "sites": [["C", "2a", 0.0391, 0, 0.1071], ["C", "2a", 0.1698, 0.4901, 0.8457], ["C", "2a", 0.1687, 0.4786, 0.6569], ["C", "2a", 0.2464, 0.6274, 0.1085], ["C", "2a", 0.2889, 0.6109, 0.9289], ["C", "2a", 0.3147, 0.4003, 0.2478], ["C", "2a", 0.3695, 0.8587, 0.5672], ["C", "2a", 0.438, 0.3146, 0.3471], ["C", "2a", 0.4425, 0.085, 0.7028], ["H", "2a", 0.0982, 0.8984, 0.0853], ["H", "2a", 0.1198, 0.6545, 0.5321], ["H", "2a", 0.1425, 0.0536, 0.203], ["H", "2a", 0.1154, 0.3757, 0.6173], ["H", "2a", 0.1669, 0.3686, 0.1866], ["H", "2a", 0.1848, 0.0293, 0.5455], ["H", "2a", 0.2462, 0.3973, 0.9015], ["H", "2a", 0.2878, 0.7306, 0.1548], ["H", "2a", 0.3225, 0.4885, 0.6324], ["O", "2a", 0.0409, 0.5765, 0.5625], ["O", "2a", 0.2516, 0.787, 0.47], ["O", "2a", 0.3899, 0.2026, 0.7258], ["N", "2a", 0.324, 0.9923, 0.6028], ["N", "2a", 0.3709, 0.5332, 0.2231], ["S", "2a", 0.0199, 0.102, 0.9124], ["F", "2a", 0.2347, 0.7329, 0.8466], ["F", "2a", 0.3855, 0.1837, 0.3679], ["F", "2a", 0.4891, 0.5951, 0.9269]], "relaxed_in": "r²SCAN+rVV10", "starting_structure": "a measured one from the Crystallography Open Database"}, "ground_state": {"method": "r²SCAN+rVV10", "program": "dft", "energy_above_hull_meV_per_atom": 269, "magnetic_order": "none"}, "notes_on_the_results": {"notes": ["By Löwdin's projections, N1's p orbital along the axis of Vzz holds 1.53 electrons, and the two across it 1.26 each on average; N2's p orbital along the axis of Vzz holds 1.54 electrons, and the two across it 1.18 each on average. These counts move charge from anions to cations, so they compare only between sites with like neighbours, and to about 0.03 electron. In our tests such counts followed large changes of a gradient, but not always those of about 10%.", "Where the asymmetry is near 1, Vzz's sign and axis say little.", "The remaining notes are on the crystal's structure and ground state.", "Its volume ends 5% smaller than in the measured structure from which it began. The calculation leaves out thermal and zero-point expansion."]}, "run_times": {"this_property": ["r²SCAN+rVV10 single point with electric field gradients (54 atoms, 80 k-points): 23 s on 16 vCPUs (AMD EPYC).", "r²SCAN+rVV10 single point (54 atoms, 80 k-points): 43 s on 16 vCPUs (AMD EPYC).", "Together these used 18 vCPU-minutes."]}}